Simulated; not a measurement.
{"formula": "Sr5CaTe6", "space_group": "C2/m", "property": "Bader charges", "method": {"name": "r²SCAN+rVV10, with Bader's analysis of the density", "program": "our DFT code", "known_error": "In our tests on over 100 crystals, our DFT code's and VASP's mean charges of an element differed by 0.01 e in the median, and by about 0.3 e at most, in perchlorates, where our DFT code's match a calculation with all the electrons."}, "notes": ["A Bader charge is not an oxidation state: in a salt it's usually smaller, and in an alloy it also counts how the atoms share the space.", "Our own script averages the atoms' charges, and gives any maximum of the density on a bond between two like atoms of a non-metal or metalloid to those atoms.", "The values leave out spin–orbit coupling.", "The remaining notes are on the crystal's structure and ground state.", "The gap in r²SCAN+rVV10 is typically 20 to 30% too narrow, by our tests.", "With spin–orbit coupling a gap in r²SCAN+rVV10 is usually too narrow, so it needn't be nearer the real one than the gap without."], "values": {"mean_charges_e": {"Sr": 1.48, "Ca": 1.5, "Te": -1.48}, "mean_basin_volumes_Å3": {"Sr": 20.5, "Ca": 15.4, "Te": 52.7}}, "structure": {"cell": {"a": 8.102, "b": 14.033, "c": 8.101, "beta": 109.48}, "sites": [["Sr", "2a", 0, 0, 0], ["Sr", "4g", 0, 0.3318, 0], ["Sr", "4h", 0, 0.1662, 0.5], ["Ca", "2d", 0, 0.5, 0.5], ["Te", "4i", 0.2561, 0, 0.7462], ["Te", "8j", 0.2449, 0.3368, 0.7455]], "relaxed_in": "r²SCAN+rVV10", "starting_structure": "a calculated one from the Alexandria database"}, "ground_state": {"method": "r²SCAN+rVV10", "program": "our DFT code", "energy_above_hull_meV_per_atom": 6, "magnetic_order": "none"}, "run_times": {"this_property": ["Our DFT code, r²SCAN+rVV10 single point with Bader charges (12 atoms, 96 k-points): 14 s on 16 vCPUs (AMD EPYC)."]}}